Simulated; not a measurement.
{"formula": "C10H8BrN3O2", "space_group": "P-1", "property": "band gap", "method": {"name": "HSE06, without phonons or spin–orbit coupling, but for the values that name the coupling", "program": "dft", "known_error": ""}, "notes": ["HSE06's band edges were sought on its k-mesh, at points where the ground state's bands lie at or near their edges, and where its own levels pointed to a narrower gap. So a place that symmetry doesn't fix is usually taken from those bands, and is only rough.", "Coordinates of k are in the reciprocal axes of the conventional cell."], "values": {"band_gap_eV": 3.35, "gap_type": "indirect", "valence_top_at": "near k = (0.02, −0.26, 0.61)", "conduction_bottom_at": "zone-boundary point k = (0.5, 0.5, −0.5)", "least_direct_gap_eV": 3.4, "least_direct_gap_at": "near k = (0.05, 0.27, −0.47)", "band_gap_with_spin_orbit_eV": 3.35}, "structure": {"cell": {"a": 6.737, "b": 6.89, "c": 11.146, "alpha": 107.37, "beta": 94.34, "gamma": 91.09}, "sites": [["C", "2i", 0.0038, 0.1865, 0.417], ["C", "2i", 0.0159, 0.0287, 0.3063], ["C", "2i", 0.1762, 0.2785, 0.49], ["C", "2i", 0.1902, 0.5233, 0.2566], ["C", "2i", 0.2027, 0.9665, 0.2697], ["C", "2i", 0.2157, 0.5982, 0.1472], ["C", "2i", 0.2499, 0.8199, 0.0401], ["C", "2i", 0.2673, 0.6211, 0.9656], ["C", "2i", 0.3621, 0.2125, 0.4526], ["C", "2i", 0.3768, 0.056, 0.3416], ["H", "2i", 0.1164, 0.0457, 0.7516], ["H", "2i", 0.1416, 0.7626, 0.5546], ["H", "2i", 0.123, 0.6373, 0.3305], ["H", "2i", 0.0971, 0.3835, 0.2281], ["H", "2i", 0.1682, 0.401, 0.5768], ["H", "2i", 0.3346, 0.4876, 0.2947], ["H", "2i", 0.4802, 0.9975, 0.6899], ["H", "2i", 0.5042, 0.7164, 0.4894], ["O", "2i", 0.3207, 0.6779, 0.7793], ["O", "2i", 0.329, 0.3677, 0.7902], ["N", "2i", 0.2176, 0.8025, 0.1563], ["N", "2i", 0.2455, 0.4874, 0.0326], ["N", "2i", 0.3077, 0.5517, 0.8377], ["Br", "2i", 0.2564, 0.072, 0.0135]], "relaxed_in": "r²SCAN+rVV10", "starting_structure": "a measured one from the Crystallography Open Database"}, "ground_state": {"method": "r²SCAN+rVV10", "program": "dft", "energy_above_hull_meV_per_atom": 411, "band_gap_eV": 2.56, "magnetic_order": "none"}, "notes_on_the_results": {"notes": ["Spin–orbit coupling doesn't change the gap in r²SCAN on this structure, and so is taken not to change HSE06's.", "The remaining notes are on the crystal's structure and ground state.", "Its volume ends 5% smaller than in the measured structure from which it began. The calculation leaves out thermal and zero-point expansion."]}, "run_times": {"this_property": ["HSE06 single point with band energies (48 atoms, 24 k-points, bands at 7 k-points): 22 s on 32 vCPUs (AMD EPYC).", "r²SCAN single point, 2 runs (48 atoms): 7 s (24 k-points) and 19 s (90 k-points) on 16 vCPUs (AMD EPYC).", "r²SCAN single point with band energies, 3 runs (48 atoms, 24 k-points): from 15 s (bands at 45 k-points) to 21 s (bands at 111 k-points) on 16 vCPUs (AMD EPYC), summing to 53 s.", "r²SCAN+SOC single point with band energies (48 atoms, 24 k-points, with a search for the band edges over many further k-points): 24 s on 16 vCPUs (Intel Xeon).", "Together these used 39 vCPU-minutes.", "Of these, the runs added for a study of the band edges with spin–orbit coupling (methods run: r²SCAN, r²SCAN+SOC) used 27 vCPU-minutes.", "A calculation may also rest on runs that weren't added for it."]}}